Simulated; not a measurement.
{"formula": "K2Tl2SnBr6", "space_group": "C2/m", "property": "refractive index and optical absorption", "method": {"name": "r²SCAN+rVV10 by independent particles, moved to HSE06's gap, without excitons, local fields, phonons or spin–orbit coupling", "program": "dft", "known_error": "In our tests on 54 crystals with direct gaps over 1.2 eV, it missed the refractive index measured below the gap by 3% on average, while Abbe numbers were about a quarter too high, and absorption near the edge was often only half the measured."}, "notes": ["If p, d or f levels of Tl form a band edge, spin–orbit coupling mixes them, which can shrink the spread between polarisations.", "The onsets share the error of HSE06's gap. In our tests on ten halides of Tl or Pb, HSE06 without spin–orbit coupling missed the measured gap by 0.3 eV on average, either way.", "In our tests on five halides of Tl or Pb, HSE06's gap with the coupling was 0.4 to 1.0 eV narrower than the measured one.", "Coordinates of k are in the reciprocal axes of the conventional cell.", "The remaining notes are on the crystal's structure and ground state.", "Without spin–orbit coupling, the gap in r²SCAN+rVV10 of a halide of Tl or Pb is typically about 10% too narrow.", "With spin–orbit coupling a gap in r²SCAN+rVV10 is usually too narrow, so it needn't be nearer the real one than the gap without."], "caution": "Some of these results are doubtful; see the notes after them.", "structure": {"cell": {"a": 8.124, "b": 13.431, "c": 7.854, "beta": 109.47}, "sites": [["K", "4g", 0, 0.3386, 0], ["Tl", "4h", 0, 0.1789, 0.5], ["Sn", "2a", 0, 0, 0], ["Br", "4i", 0.2212, 0, 0.7608], ["Br", "8j", 0.2319, 0.1564, 0.2286]], "relaxed_in": "r²SCAN+rVV10", "starting_structure": "a calculated one from the Alexandria database"}, "values": {"refractive_index_at_long_wavelengths": 2.01, "electronic_permittivity": 4.05, "refractive_index_at_589_nm": 2.12, "refractive_index_at_589_nm_by_polarisation": {"at 32° from a": 2.04, "along b": 2.15, "at 52° from c": 2.17}, "birefringence_at_long_wavelengths": 0.08, "birefringence_at_589_nm": 0.127, "abbe_number": 11, "onset_of_direct_absorption_at_1_per_μm_eV": 3.25, "onset_above_band_gap_eV": 0.1, "onset_of_direct_absorption_at_10_per_μm_eV": 3.54, "direct_absorption_at_589_nm_per_μm": 0, "efficiency_of_an_ideal_solar_cell_0.5_μm_thick_by_direct_absorption_percent": 2.4}, "ground_state": {"method": "r²SCAN+rVV10", "program": "dft", "energy_above_hull_meV_per_atom": 42, "magnetic_order": "none"}, "notes_on_the_results": {"notes": ["Every transition is moved up by 0.45 eV, which makes the least direct gap 3.22 eV, as in HSE06. The band gap in HSE06 is 3.15 eV, and without phonons nothing is absorbed between the two.", "The transition across r²SCAN+rVV10's least direct gap, at the zone-boundary point k = (0, 1, 0), is allowed: its Kane energy 2|p|²/m is 1.61 eV, as a mean over polarisations.", "Some polarisation reaches 1 per μm at 3.22 eV, and at 3.57 eV all of them do, a spread of 0.34 eV. The first polarisation lies at 41° from a and the last at 23° from c, 88° apart.", "Up to 10 eV, the mean ε₂, smoothed by 0.1 eV, has peaks of 3.9 at 3.9 eV and 6.3 at 5.8 eV.", "Sunlight (AM1.5G) offers 1.2 mA/cm² above the band gap of 3.15 eV, of which a film 500 nm thick on a mirror, with no reflection at its front, absorbs 0.9 by direct transitions. With only the radiative loss of a perfect absorber with that gap, a film's efficiency would be 2.4%.", "Spin–orbit coupling, which is left out, narrows the least direct gap by 0.23 eV, and may move the onsets by as much."]}, "run_times": {"this_property": ["HSE06 single point with band energies (11 atoms, 3×3×3 k-mesh, bands at 6 k-points): 13 s on 16 vCPUs (AMD EPYC).", "r²SCAN+rVV10 single point with independent-particle optics (11 atoms, 45 k-points, 119 bands, k·p interpolation between the k-points): 96 s on 4 vCPUs (Intel Xeon).", "r²SCAN+rVV10 single point with independent-particle optics (11 atoms, 45 k-points, 1 k-point for the optics, 28 empty bands): 53 s on 4 vCPUs (Intel Xeon).", "Together these used 13 vCPU-minutes."]}}